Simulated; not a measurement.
{"material": "HfMo₂ on ZnO(10-10)", "family": "contacts to zinc oxide and gallium oxide", "design": {"semiconductor": "ZnO", "face": "(10-10)", "contact": "HfMo2"}, "name": "HfMo₂ on ZnO(10-10)", "semiconductor": "ZnO", "semiconductor_face": "(10-10)", "contact": "HfMo2", "contact_structure": "relaxed from COD 1522747", "contact_space_group": "Fd-3m", "spin": "none, so any magnetic order is left out", "terminating_element": null, "segregated_element": null, "method": "Periodic cells of alternating semiconductor and contact, each with two interfaces and its own orientation of the contact, which takes the strain. The learned potential PET-MAD chose each cell's endings and arrangement. Our DFT code then relaxed all but the semiconductor's middle in r²SCAN (PAW, 480 eV). A barrier joins r²SCAN's Fermi level to the bulk's HSE06 band edges through the electrostatic potential in that middle, with spin–orbit coupling in the valence edge. It and the interface energy are means of the cell's two interfaces. The interface energy is against the bulk semiconductor and the strained contact, whose strain energy is the learned potential's, at the chemical potentials given, which are in the middle of any range that is left free, and against the pure element for any added atoms. That with no reservoir has each cell at the potentials that favour it least, of those that the two crystals allow. A relaxation has settled once its forces are under 0.12 eV/Å and the next step promises under 0.03 eV, or once they are under 0.35 eV/Å and two steps have gained under 0.03 eV.", "check_against_measurements": {"summary": "This method failed its comparison with measurements on such contacts. Against published electron barriers of 28 contacts on ZnO and β-Ga₂O₃, it was 0.57 eV off (root mean square), and 0.28 eV too low on average. The difference between two contacts was 0.75 eV off, which is worse than the 0.25 eV of predicting none, as it makes barriers vary with the metal far more than measured ones do. Compounds and interface energies are unchecked. That comparison came before the search was made to favour stoichiometric faces, and a rerun of most of its cases was still worse than predicting none. The calculated gaps of ZnO and β-Ga₂O₃ are only 2.50 and 4.19 eV, against a measured 3.35 (as quoted in Allen's thesis, University of Canterbury, 2008) and 4.88 (as quoted by Mock et al., Physical Review B 96, 245205, 2017), so hole barriers are probably too low. So these values are this method's, and aren't known to be a real contact's.", "properties": {}}, "notes": ["every interface is clean and at 0 K; the search lets the outer 3 to 4 Å of each crystal mix, which for a reactive metal can take up most or all of the contact, as that may be only 11 Å thick", "the search is short and can miss the lowest arrangement, and the barriers have no image lowering or band bending", "the k-mesh is shifted to leave out the zone's centre, so states at a band's very edge aren't sampled; a negative barrier means that the Fermi level lies in the band, and its size is rough", "VASP supplied the band edges' small steps from the k-mesh to the true extrema, and the spin–orbit shift", "in choosing the cells, any more or less O than a stoichiometric face has was priced at whichever end of the semiconductor's range of chemical potentials favours it least"], "caution": "Some of these results are doubtful; see the notes after them.", "electron_barrier_eV": -0.45, "hole_barrier_eV": 2.95, "hse06_band_gap_eV": 2.5, "interface_energy_J_per_m2": -1.79, "interface_energy_with_no_reservoir_J_per_m2": -0.3, "values_are": "means over the cells", "cells_without_a_result": 0, "barrier_standard_error_eV": 0.31, "barrier_standard_error_is": "from the difference between a cell's two interfaces", "chemical_potentials_against_the_elements_eV": {"Zn": -1.64, "O": -1.64, "Hf": -0.25, "Mo": -0.13}, "cells": [{"contact_face": "(111)", "contact_strains_percent": [5.1, -2.1], "area_angstrom2": 50.8, "formula": "Hf18Mo26O47Zn42", "electron_barrier_eV": -0.45, "hole_barrier_eV": 2.95, "interface_energy_J_per_m2": -1.79, "rough_electron_barriers_at_the_semiconductors_upper_and_lower_faces_from_the_field_in_its_middle_eV": [-0.14, -0.76], "k_mesh": [6, 4, 1], "largest_force_eV_per_angstrom": 0.091, "relaxation_settled": true, "thickest_mixed_layer_angstrom": 2.4, "contact_atoms": 44, "contact_atoms_over_3.6_angstrom_from_the_semiconductors": 24, "structure_from_the_learned_potential": {"lattice_angstrom": [[0.0, 5.226, 0.0], [-9.716, 0.0, 0.0], [-1.722, -0.074, 36.688]], "species": ["Mo", "Mo", "Mo", "Mo", "Mo", "Mo", "Hf", "Hf", "Mo", "Mo", "Hf", "Hf", "O", "O", "O", "Zn", "O", "Zn", "Hf", "Zn", "O", "O", "O", "Zn", "Zn", "O", "O", "Zn", "O", "Zn", "Zn", "Zn", "O", "Zn", "O", "Zn", "O", "Zn", "O", "Zn", "O", "Zn", "O", "Zn", "O", "Zn", "O", "Zn", "O", "Zn", "O", "Zn", "O", "Zn", "O", "Zn", "O", "Zn", "O", "Zn", "O", "Zn", "O", "Zn", "O", "Zn", "O", "Zn", "O", "Zn", "O", "Zn", "O", "Zn", "O", "Zn", "O", "Zn", "O", "Zn", "Zn", "O", "O", "Zn", "O", "O", "Zn", "Zn", "O", "O", "Zn", "O", "Zn", "Hf", "O", "Zn", "Zn", "Zn", "O", "O", "O", "O", "Hf", "O", "Hf", "Mo", "Mo", "Hf", "Hf", "Mo", "Mo", "Mo", "Mo", "Mo", "Mo", "Hf", "Hf", "Mo", "Mo", "Hf", "Hf", "Mo", "Mo", "Mo", "Mo", "Mo", "Mo", "Hf", "Hf", "Mo", "Mo", "Hf", "Hf"], "cartesian_positions_angstrom": [[-7.234, 2.964, -13.641], [0.01, 4.23, -13.615], [-0.012, 1.599, -13.596], [-4.845, 4.264, -13.575], [-4.832, 1.624, -13.502], [-2.464, 0.298, -13.442], [-2.379, 2.924, -11.929], [-7.149, 0.385, -11.852], [-8.898, 2.795, -11.607], [-3.752, 0.315, -11.254], [-5.512, 2.976, -11.039], [-0.574, 0.208, -10.941], [-3.71, 3.668, -10.386], [-7.263, 2.079, -10.296], [-6.448, 4.656, -10.083], [-0.842, 2.712, -9.554], [-9.214, 0.112, -9.207], [-3.271, 2.02, -9.2], [-7.976, 3.706, -9.143], [-3.245, 5.221, -7.848], [-9.574, 3.155, -7.616], [-3.249, 3.264, -7.552], [-6.627, 3.256, -7.513], [-0.092, 0.001, -7.345], [-6.384, 5.125, -7.031], [-8.102, 0.543, -6.491], [-4.763, 0.643, -6.55], [-4.842, 2.621, -6.609], [-1.689, 0.621, -6.567], [-1.655, 2.608, -6.59], [-8.127, 2.481, -6.407], [-4.827, -0.003, -4.63], [-4.875, 3.242, -4.737], [-1.637, 0.002, -4.67], [-1.606, 3.238, -4.734], [-8.107, -0.026, -4.558], [-8.098, 3.241, -4.657], [-6.478, 2.62, -3.74], [-6.478, 0.64, -3.74], [-3.239, 2.62, -3.74], [-3.239, 0.64, -3.74], [0.0, 2.62, -3.74], [0.0, 0.64, -3.74], [-3.239, 0.008, -1.87], [-3.239, 3.253, -1.87], [0.0, 0.008, -1.87], [0.0, 3.253, -1.87], [-6.478, 0.008, -1.87], [-6.478, 3.253, -1.87], [-4.858, 2.62, -0.935], [-4.858, 0.64, -0.935], [-1.619, 2.62, -0.935], [-1.619, 0.64, -0.935], [-8.097, 2.62, -0.935], [-8.097, 0.64, -0.935], [-1.619, 0.008, 0.935], [-1.619, 3.253, 0.935], [-8.097, 0.008, 0.935], [-8.097, 3.253, 0.935], [-4.858, 0.008, 0.935], [-4.858, 3.253, 0.935], [-3.239, 2.62, 1.87], [-3.239, 0.64, 1.87], [0.0, 2.62, 1.87], [0.0, 0.64, 1.87], [-6.478, 2.62, 1.87], [-6.478, 0.64, 1.87], [0.0, 0.008, 3.74], [0.0, 3.253, 3.74], [-6.478, 0.008, 3.74], [-6.478, 3.253, 3.74], [-3.239, 0.008, 3.74], [-3.239, 3.253, 3.74], [-1.624, 2.594, 4.637], [-1.636, 0.612, 4.727], [-8.089, 2.624, 4.669], [-8.065, 0.636, 4.713], [-4.869, 2.655, 4.668], [-4.851, 0.675, 4.636], [-4.886, 5.168, 6.364], [-7.934, 5.233, 6.562], [-1.76, 3.215, 6.514], [-8.031, 3.256, 6.543], [-1.64, 5.186, 6.596], [-4.993, 3.216, 6.589], [-9.665, 0.662, 7.32], [-0.017, 2.615, 7.31], [-3.347, 2.578, 7.436], [-3.357, 0.582, 7.672], [-6.185, 0.547, 7.745], [-6.582, 2.72, 7.814], [-0.233, 3.462, 8.992], [-9.167, 5.181, 9.069], [-4.663, 5.206, 9.176], [-3.676, 3.412, 9.249], [-1.834, 3.371, 9.867], [-7.443, 1.553, 9.975], [-7.116, 3.996, 10.227], [-5.287, 1.446, 10.412], [-2.495, 2.004, 11.308], [-4.007, 4.834, 11.311], [-1.217, 4.65, 11.421], [-4.358, 2.838, 11.582], [-9.097, 2.346, 11.6], [-9.17, 0.355, 11.992], [-5.946, 0.22, 12.127], [-1.085, 2.889, 12.678], [-2.639, 0.316, 12.791], [-7.55, 2.879, 12.959], [-5.087, 1.554, 14.393], [-7.432, 0.266, 14.477], [-5.113, 4.169, 14.46], [-2.719, 2.891, 14.565], [-0.167, 4.176, 14.66], [-0.199, 1.53, 14.674], [-2.662, 0.252, 16.133], [-7.452, 2.858, 16.157], [-9.068, 0.247, 16.706], [-4.254, 2.849, 16.648], [-1.014, 2.86, 17.257], [-5.826, 0.249, 17.203], [-0.992, 0.247, 18.84], [-5.814, 2.859, 18.826], [-8.25, 1.558, 18.826], [-3.418, 4.168, 18.838], [-8.252, 4.172, 18.815], [-3.412, 1.546, 18.837], [-0.961, 2.864, 20.427], [-5.818, 0.255, 20.448], [-7.411, 2.862, 20.965], [-2.578, 0.24, 21.004], [-9.022, 0.264, 21.496], [-4.172, 2.854, 21.518]]}, "structure_relaxed_in_r2scan": {"lattice_angstrom": [[0.0, 5.226, 0.0], [-9.716, 0.0, 0.0], [-1.747, -0.079, 36.729]], "species": ["Mo", "Mo", "Mo", "Mo", "Mo", "Mo", "Hf", "Hf", "Mo", "Mo", "Hf", "Hf", "O", "O", "O", "Zn", "O", "Zn", "Hf", "Zn", "O", "O", "O", "Zn", "Zn", "O", "O", "Zn", "O", "Zn", "Zn", "Zn", "O", "Zn", "O", "Zn", "O", "Zn", "O", "Zn", "O", "Zn", "O", "Zn", "O", "Zn", "O", "Zn", "O", "Zn", "O", "Zn", "O", "Zn", "O", "Zn", "O", "Zn", "O", "Zn", "O", "Zn", "O", "Zn", "O", "Zn", "O", "Zn", "O", "Zn", "O", "Zn", "O", "Zn", "O", "Zn", "O", "Zn", "O", "Zn", "Zn", "O", "O", "Zn", "O", "O", "Zn", "Zn", "O", "O", "Zn", "O", "Zn", "Hf", "O", "Zn", "Zn", "Zn", "O", "O", "O", "O", "Hf", "O", "Hf", "Mo", "Mo", "Hf", "Hf", "Mo", "Mo", "Mo", "Mo", "Mo", "Mo", "Hf", "Hf", "Mo", "Mo", "Hf", "Hf", "Mo", "Mo", "Mo", "Mo", "Mo", "Mo", "Hf", "Hf", "Mo", "Mo", "Hf", "Hf"], "cartesian_positions_angstrom": [[-7.226, 2.984, -13.642], [0.032, 4.239, -13.607], [0.009, 1.606, -13.612], [-4.84, 4.269, -13.586], [-4.829, 1.624, -13.501], [-2.419, 0.318, -13.476], [-2.389, 2.939, -11.928], [-7.172, 0.396, -11.823], [-8.914, 2.804, -11.605], [-3.723, 0.308, -11.294], [-5.532, 3.009, -11.052], [-0.618, 0.236, -10.925], [-3.742, 3.672, -10.384], [-7.245, 2.074, -10.302], [-6.443, 4.682, -10.07], [-0.836, 2.747, -9.519], [-9.227, 0.123, -9.231], [-3.208, 2.004, -9.236], [-7.974, 3.704, -9.163], [-3.266, 5.222, -7.819], [-9.581, 3.16, -7.647], [-3.247, 3.272, -7.556], [-6.622, 3.253, -7.532], [-0.083, -0.0, -7.355], [-6.386, 5.158, -7.149], [-8.094, 0.551, -6.508], [-4.778, 0.648, -6.554], [-4.849, 2.627, -6.629], [-1.68, 0.624, -6.578], [-1.676, 2.608, -6.588], [-8.121, 2.494, -6.419], [-4.83, -0.003, -4.652], [-4.873, 3.24, -4.737], [-1.638, 0.004, -4.682], [-1.606, 3.24, -4.732], [-8.103, -0.02, -4.581], [-8.101, 3.242, -4.66], [-6.478, 2.62, -3.74], [-6.478, 0.64, -3.74], [-3.239, 2.62, -3.74], [-3.239, 0.64, -3.74], [0.0, 2.62, -3.74], [0.0, 0.64, -3.74], [-3.239, 0.008, -1.87], [-3.239, 3.253, -1.87], [0.0, 0.008, -1.87], [0.0, 3.253, -1.87], [-6.478, 0.008, -1.87], [-6.478, 3.253, -1.87], [-4.858, 2.62, -0.935], [-4.858, 0.64, -0.935], [-1.619, 2.62, -0.935], [-1.619, 0.64, -0.935], [-8.097, 2.62, -0.935], [-8.097, 0.64, -0.935], [-1.619, 0.008, 0.935], [-1.619, 3.253, 0.935], [-8.097, 0.008, 0.935], [-8.097, 3.253, 0.935], [-4.858, 0.008, 0.935], [-4.858, 3.253, 0.935], [-3.239, 2.62, 1.87], [-3.239, 0.64, 1.87], [0.0, 2.62, 1.87], [0.0, 0.64, 1.87], [-6.478, 2.62, 1.87], [-6.478, 0.64, 1.87], [0.0, 0.008, 3.74], [0.0, 3.253, 3.74], [-6.478, 0.008, 3.74], [-6.478, 3.253, 3.74], [-3.239, 0.008, 3.74], [-3.239, 3.253, 3.74], [-1.625, 2.59, 4.642], [-1.632, 0.609, 4.727], [-8.084, 2.622, 4.682], [-8.062, 0.633, 4.718], [-4.873, 2.655, 4.681], [-4.851, 0.677, 4.624], [-4.868, 5.176, 6.36], [-7.921, 5.233, 6.584], [-1.759, 3.22, 6.5], [-8.028, 3.259, 6.541], [-1.626, 5.184, 6.62], [-5.0, 3.23, 6.579], [-9.648, 0.645, 7.349], [-0.011, 2.598, 7.317], [-3.349, 2.602, 7.439], [-3.346, 0.613, 7.642], [-6.169, 0.569, 7.721], [-6.582, 2.706, 7.829], [-0.278, 3.453, 8.974], [-9.163, 5.145, 9.118], [-4.642, 5.252, 9.182], [-3.673, 3.458, 9.228], [-1.853, 3.386, 9.881], [-7.464, 1.551, 10.024], [-7.035, 4.014, 10.204], [-5.229, 1.498, 10.405], [-2.514, 2.011, 11.293], [-3.983, 4.852, 11.299], [-1.226, 4.659, 11.396], [-4.352, 2.871, 11.601], [-9.098, 2.315, 11.581], [-9.176, 0.327, 12.007], [-5.941, 0.266, 12.135], [-1.073, 2.876, 12.637], [-2.638, 0.331, 12.776], [-7.561, 2.851, 12.948], [-5.104, 1.55, 14.411], [-7.466, 0.251, 14.522], [-5.101, 4.168, 14.483], [-2.717, 2.897, 14.579], [-0.173, 4.192, 14.674], [-0.229, 1.551, 14.676], [-2.671, 0.256, 16.161], [-7.46, 2.862, 16.169], [-9.094, 0.256, 16.765], [-4.26, 2.864, 16.689], [-1.013, 2.871, 17.296], [-5.843, 0.257, 17.224], [-0.993, 0.256, 18.872], [-5.834, 2.865, 18.861], [-8.258, 1.56, 18.872], [-3.424, 4.178, 18.864], [-8.256, 4.177, 18.865], [-3.423, 1.561, 18.853], [-0.962, 2.868, 20.472], [-5.814, 0.255, 20.484], [-7.419, 2.863, 20.995], [-2.586, 0.245, 21.008], [-9.026, 0.265, 21.54], [-4.192, 2.856, 21.562]]}}], "notes_on_the_results": {"notes": ["in cell 1 one or more of the contact's atoms have at least four O neighbours, as in their oxide, which the mixed layer's thickness can miss; the barrier is that of this reacted interface", "in cell 1 the two interfaces together hold much more O than the semiconductor's formula gives, as the search could add and remove atoms; a real contact with less O to draw on could have another barrier", "at electron barriers under 0.37 eV the Fermi level is inside r²SCAN's own conduction band, whose electrons may hold the barrier up", "in its cell the two crystals have mixed, so the interface isn't abrupt: the barrier there is that of the mixed layer found, and not of the contact's own crystal and face, and the interface energy includes the heat of that reaction, as far as this thin cell and short search let it go", "the search could add or remove atoms at the chemical potentials given, as if from a reservoir, and the interface energy includes what that gained; had the two crystals been their only source, with pure elements left over, the same cells would give −0.30 J/m², or less if those elements reacted in turn"]}, "run_times": ["structure search with the learned potential PET-MAD (133 atoms): 616 s on 16 vCPUs (AMD EPYC).", "r²SCAN relaxation in our DFT code (133 atoms): 530 s on 16 vCPUs (Intel Xeon).", "r²SCAN single point in our DFT code (133 atoms): 1,156 s on 16 vCPUs (Intel Xeon)."]}